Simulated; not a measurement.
{"formula": "Mo", "space_group": "Im-3m", "property": "relaxed structure and ground state", "method": {"name": "r²SCAN+D3", "program": "dft", "in_general": "The crystal is relaxed with density functional theory in a plane-wave PAW code, using r²SCAN+D3, with spin. That is r²SCAN, a meta-GGA functional, with the D3(BJ) correction for dispersion forces. DFT starts from a learned potential's guess (PET-MAD or PET-OMat) where that lies near the starting structure, and from the starting structure too where the guess goes far. A few collinear magnetic orders are tried wherever a moment survives, and the relaxation keeps the starting symmetry unless such an order lowers it. All this is at 0 K, for perfectly ordered crystals, without zero-point energy, spin–orbit coupling or a Hubbard U. D3 adds an attraction between pairs of atoms, whose strength goes by their elements and their numbers of neighbours. It is used with Becke–Johnson damping and without its three-body term. D4 has one, but its pair terms differ too, since they depend on charges and have other fitted numbers. In the binding between layers, chains or molecules, that difference outweighed the triples in about half of 38 crystals that we compared. For some elements the pairs' strength can change abruptly with the number of neighbours, which put steps of up to 75 meV per atom in the energies of their measured crystals as we scaled the cells. Such steps turned up with Cr, Mn, Fe, Co, Ni, Ge, Mo, Tc, Ru, Pd, In, Sn, W, Re, Tl and Pb, though seldom with some of them."}, "notes": ["The dispersion term of r²SCAN+D3 can change abruptly with an atom's number of neighbours. As we scaled measured crystals' cells, this put steps of up to 13 meV per atom in the energies of some with Mo. We didn't check this crystal or its elements' references for such a step. One could make its cell and energy wrong."], "structure": {"cell": {"a": 3.137}, "sites": [["Mo", "2a", 0, 0, 0]], "relaxed_in": "r²SCAN+D3", "starting_structure": "a measured one from the Crystallography Open Database", "before_relaxation": {"space_group": "Im-3m", "cell": {"a": 3.146}, "sites": [["Mo", "2a", 0, 0, 0]]}}, "values": {"volume_Å3_per_atom": 15.44, "density_g_per_cm3": 10.32, "formation_energy_eV_per_atom": 0.0, "band_gap_eV": 0.0, "magnetic_order": "none"}, "measured": ["Measured at an unlisted temperature: a = 3.146 Å (Bernuy-Lopez et al., Chemistry of Materials, 2007; COD 4001313). The relaxed volume is 0.9% smaller."], "notes_on_the_results": {"notes": ["Relaxed Mo: space group Im-3m, 1 atom in the primitive cell, 15.44 Å³ per atom, 10.32 g/cm³", "Neighbours: Mo has 14 Mo (8 at 2.72 and 6 at 3.14 Å).", "Formation energy: 0.000 eV per atom, from bcc Mo (space group Im-3m).", "Magnetism: no moments. No lower state came from starting with parallel spins.", "Band gap (r²SCAN+D3): none, so it is a metal. The density of states at the Fermi level, averaged over about 0.1 eV, is 0.55 per eV per atom."]}, "run_times": {"this_calculation": ["r²SCAN+D3 single point, 3 runs (1 atom): from 1 s (9×9×9 k-mesh, spin-polarised) to 2 s (16×16×16 k-mesh, spin-polarised, light settings) on 4 vCPUs (AMD EPYC), summing to 4 s.", "r²SCAN+D3 relaxation, 2 runs (1 atom): 4 s (18×18×18 k-mesh, 5 steps) and 14 s (24×24×24 k-mesh, 4 steps) on 4 vCPUs.", "r²SCAN+D3 single point with band energies (1 atom, 14×14×14 k-mesh, bands at 413 k-points): 2 s on 4 vCPUs (AMD EPYC).", "s-dftd3, D3 dispersion energies at several volumes (1 atom): 2 s on 4 vCPUs (Intel Xeon).", "Together these used 1.7 vCPU-minutes."]}}